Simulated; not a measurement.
{"formula": "InOF", "space_group": "Fddd", "property": "electric field gradients and quadrupole couplings", "method": {"name": "r²SCAN", "program": "dft", "known_error": "In our tests on 74 crystals, 83 quadrupole couplings of various elements lay typically 10% from the measured ones, and within 25% four times in five, though small ones can be far off."}, "notes": ["The gradients are for atoms at rest. Vzz is the tensor's principal value of largest size. A coupling is the size of eQVzz/h, for the isotope's tabulated quadrupole moment Q (Stone, IAEA, INDC(NDS)-0833, 2021).", "Spin–orbit coupling is left out, which can move the gradients at and beside In. In our tests it moved some heavy elements' by next to nothing, and Bi's in Bi₂Se₃ by over half.", "The remaining notes are on the crystal's structure and ground state.", "The gap of an oxide of Zn, Cd, In or tetravalent Sn in r²SCAN is often half the real one."], "caution": "Some of these results are doubtful; see the notes after them.", "values": {"sites": {"In": {"Vzz_1e21_V_per_m2": 11.5, "asymmetry": 0.8, "Vzz_axis": "at 45° to its shortest bond (to F)", "isotope": "115In", "quadrupole_coupling_size_MHz": 214, "highest_NQR_line_MHz": 33.7}, "O": {"Vzz_1e21_V_per_m2": -1.26, "asymmetry": 0.35, "isotope": "17O", "quadrupole_coupling_size_MHz": 0.778, "highest_NQR_line_MHz": 0.228}, "F": {"Vzz_1e21_V_per_m2": 11.2, "asymmetry": 0.16}}}, "structure": {"origin_choice": 2, "cell": {"a": 7.06, "b": 8.392, "c": 10.225}, "sites": [["In", "16f", 0.125, 0.4246, 0.125], ["O", "16g", 0.125, 0.125, 0.4884], ["F", "16c", 0, 0, 0]], "relaxed_in": "r²SCAN", "starting_structure": "a measured one from the Crystallography Open Database"}, "ground_state": {"method": "r²SCAN", "program": "dft", "energy_above_hull_meV_per_atom": 0, "magnetic_order": "none"}, "notes_on_the_results": {"notes": ["By Löwdin's projections, In's p orbital along the axis of Vzz holds 0.32 electrons, and the two across it 0.37 each on average. These counts move charge from anions to cations, so they compare only between sites with like neighbours, and to about 0.03 electron. So small an imbalance says little about the gradient.", "Where the asymmetry is near 1, Vzz's sign and axis say little."]}, "run_times": {"this_property": ["r²SCAN single point with electric field gradients (12 atoms, 288 k-points): 11 s on 4 vCPUs (Intel Xeon).", "r²SCAN single point (12 atoms, 288 k-points): 9 s on 4 vCPUs (AMD EPYC).", "Together these used 80 vCPU-seconds."]}}